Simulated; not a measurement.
{"formula": "Ba2MgBr6", "space_group": "P2_1/c", "property": "spin–orbit splittings at the band edges", "method": {"name": "r²SCAN with spin–orbit coupling", "program": "dft", "known_error": "In our tests on 11 semiconductors with no atom heavier than tellurium, r²SCAN's split-off energies were typically 5% under the measured ones (in Carrier and Wei, arXiv:cond-mat/0403409), while its gaps are usually too narrow, and its spin splittings have had only one test against measurement (Sakano et al., arXiv:1205.3005)."}, "notes": ["The bands, and so the gap, were made self-consistent with spin–orbit coupling, with no atom moved.", "The crystal has an inversion, which with time reversal keeps every level twofold, so no band's spins are split.", "The remaining notes are on the crystal's structure and ground state.", "The gap of a halide in r²SCAN+rVV10 is typically 25 to 35% too narrow, by our tests."], "caution": "Some of these results are doubtful; see the notes after them.", "structure": {"cell": {"a": 6.942, "b": 8.222, "c": 12.094, "beta": 123.51}, "sites": [["Ba", "4e", 0.2854, 0.1036, 0.743], ["Mg", "2a", 0, 0, 0], ["Br", "4e", 0.1616, 0.019, 0.2538], ["Br", "4e", 0.2116, 0.7055, 0.0479], ["Br", "4e", 0.3678, 0.1673, 0.046]], "relaxed_in": "r²SCAN+rVV10", "starting_structure": "a calculated one from the Alexandria database"}, "values": {"r²SCAN_gap_without_the_coupling_eV": 5.3, "r²SCAN_gap_with_the_coupling_eV": 5.17, "valence_top_at": "Γ", "conduction_bottom_at": "Γ", "valence_spin_splitting_meV": 0, "valence_spin_splitting_coefficient_α_eV_Å": 0, "conduction_spin_splitting_meV": 0, "conduction_spin_splitting_coefficient_α_eV_Å": 0}, "ground_state": {"method": "r²SCAN+rVV10", "program": "dft", "energy_above_hull_meV_per_atom": 7, "magnetic_order": "none"}, "notes_on_the_results": {"notes": ["Without the coupling, the valence edge at Γ has three levels within 168 meV. With it, the second pair of levels there lies 124 meV lower than the first, and the third 270 meV lower. The closest fit to one threefold level has a split-off energy of 175 meV. That doesn't count as a value, since without the coupling another level lies only 18 meV beyond them, and may be among those pairs.", "Without the coupling, the conduction edge isn't a threefold level that lies clear of the other bands, so it gets no split-off energy."]}, "run_times": {"this_property": ["r²SCAN single point (18 atoms, 24 k-points): 42 s on 4 vCPUs (AMD EPYC 7R43).", "r²SCAN single point (18 atoms, 72 k-points): 8 s on 16 vCPUs (Intel Xeon).", "r²SCAN single point with band energies (18 atoms, 24 k-points, bands at 53 k-points): 9 s on 16 vCPUs (AMD EPYC).", "r²SCAN single point with band energies (18 atoms, 24 k-points, bands at 5 k-points): 14 s on 4 vCPUs (Intel Xeon).", "r²SCAN+SOC single point with band energies (18 atoms, 24 k-points, with a search for the band edges over many further k-points): 21 s on 16 vCPUs (AMD EPYC).", "Together these used 14 vCPU-minutes."]}}